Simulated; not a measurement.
{"formula": "TmIn3", "space_group": "Pm-3m", "property": "relaxed structure and ground state", "method": {"name": "BEEF-vdW", "program": "VASP 6.6.1", "in_general": "The crystal is relaxed with density functional theory in VASP, a plane-wave PAW code, using BEEF-vdW, a nonlocal van der Waals functional that was trained on molecules, solids and surfaces, with spin. DFT starts from a learned potential's guess (PET-MAD or PET-OMat) where that lies near the starting structure, and from the starting structure too where the guess goes far. A few collinear magnetic orders are tried wherever a moment survives, and the relaxation keeps the starting symmetry unless such an order lowers it. All this is at 0 K, for perfectly ordered crystals, without zero-point energy, spin–orbit coupling or a Hubbard U. VASP gives the energies, forces and stresses, and our own optimiser moves the atoms and the cell, with the stress corrected for the finite cutoff.", "caveats": ["Holding 4f in the core can leave false steps in formation energy against La and Lu, which keep it in the valence. We haven't measured them in BEEF-vdW. A frozen 4f shell overstates the lanthanides' contraction. In our r²SCAN tests against measured cells, insulators' volumes were typically 2% too large with Pr or Nd and 1 to 2% too small with Dy to Tm, against 0.5% too large with Y, La or Lu.", "Our PAW files hold the 4f electrons of Tm in the core, as those of a trivalent ion, so its 4f moments and levels are left out unless a method treats that shell by name."]}, "notes": ["Tm is calculated as trivalent, with its 4f electrons held in the core, so their moment and levels are left out.", "Holding 4f in the core can leave false steps in formation energy against La and Lu, which keep it in the valence. We haven't measured them in BEEF-vdW. A frozen 4f shell overstates the lanthanides' contraction. In our r²SCAN tests against measured cells, insulators' volumes were typically 2% too large with Pr or Nd and 1 to 2% too small with Dy to Tm, against 0.5% too large with Y, La or Lu."], "values": {"volume_Å3_per_atom": 25.14, "density_g_per_cm3": 8.48, "formation_energy_eV_per_atom": -0.327, "band_gap_eV": 0.0, "magnetic_order_without_4f_moments": "none"}, "structure": {"cell": {"a": 4.65}, "sites": [["Tm", "1a", 0, 0, 0], ["In", "3c", 0, 0.5, 0.5]], "relaxed_in": "BEEF-vdW", "starting_structure": "a measured one from the Crystallography Open Database", "before_relaxation": {"space_group": "Pm-3m", "cell": {"a": 4.549}, "sites": [["Tm", "1a", 0, 0, 0], ["In", "3c", 0, 0.5, 0.5]]}}, "measured": ["Measured at an unlisted temperature: a = 4.549 Å (Yatsenko et al., Journal of the Less-Common Metals 90, 95, 1983; COD 1539395). The relaxed volume is 6.8% larger."], "notes_on_the_results": {"notes": ["Relaxed TmIn₃: space group Pm-3m, 4 atoms in the primitive cell, 25.14 Å³ per atom, 8.48 g/cm³", "Neighbours: Tm has 12 In at 3.29 Å [cuboctahedron]. In has 4 Tm at 3.29 Å and 8 In at 3.29 Å [cuboctahedron].", "Formation energy: −0.327 eV per atom, from hcp Tm (space group P6_3/mmc) and tetragonal In (space group I4/mmm).", "Magnetism: no moments survive from a start with parallel spins. Tm's 4f moment is left out, since its 4f electrons are held in the core.", "Band gap (BEEF-vdW): none, so it is a metal. The density of states at the Fermi level, averaged over about 0.1 eV, is 0.48 per eV per atom."]}, "run_times": {"this_calculation": ["VASP, BEEF-vdW single point (4 atoms, 54 k-points, spin-polarised, light settings): 26 s on 16 vCPUs (Intel Xeon).", "The learned potential PET-OMat, finite-difference Hessian to precondition DFT's relaxation, 2 runs (4 atoms): 10 s each on 4 vCPUs (AMD EPYC).", "VASP, BEEF-vdW relaxation, 2 runs (4 atoms, 3 steps): 53 s (256 k-points) and 2.2 min (1,024 k-points) on 16 vCPUs.", "VASP, BEEF-vdW single point with band energies (4 atoms, 500 k-points, bands at 55 k-points): 45 s on 16 vCPUs (AMD EPYC).", "Together these used 69 vCPU-minutes."]}}